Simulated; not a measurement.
{"series": "XPS lines: Interstitial F, in a stack of amorphous HfO₂ between TiN(001) electrodes with 5.2 more O per nm², by its depth", "what_changes": "its depth. The atom with the hole differs too, as each member says", "about": "These values are gathered from the members' own records, and the series may have further members that aren't given here. A pair of members is compared in the methods that have both. The methods disagree on it if two put it in opposite orders, each by more than any stated margin, and it's otherwise too close to tell if one is within that margin. Signs are counted likewise. A percentage is null where the mean size is within the margin. Agreement between methods doesn't show that they're right.", "quantities": [{"quantity": "the added atom's F 1s binding energy from the Fermi level, in eV", "methods_and_checks": ["XPS binding energies by ΔSCF in VASP 6.6.1, with plane waves to 420 eV and PAW potentials, in the meta-GGA r²SCAN, the meta-GGA LAK and the GGA PBEsol, each self-consistent. A binding energy is the total energy with one core electron taken from one atom, less the ground state's, with the atoms held. The valence electrons relax about the hole. The hole is spherical and has no spin, and the other core electrons are frozen, so there are no multiplets, spin–orbit splittings, satellites or widths. The structures were relaxed beforehand in our DFT code's r²SCAN. The runs have the one k-point (¼, ¼, 0), 0.2 eV of Gaussian smearing and no spin. The electron goes to the Fermi level, so the cell stays neutral. The hole's periodic images are removed by this study's own model of a Gaussian charge between grounded plates, with the oxide's calculated optical permittivity. The metal's electrons screen the hole, partly on its own atom, whose gain is counted in the bands within about 1 eV of the Fermi level. Holes are made only in the metal and within about 5.5 Å of it, since in so small a cell a further one and its images can pull the oxide's conduction band down to the Fermi level. The defect has the lowest form that a search found near its site, from starts that were built by rule or proposed by learned potentials. It's named as it was built, and its bonds show what it became. Only a few of the added and near atoms have a hole. Most near ones were picked for a bond to an added atom or for the largest change of their potential in our DFT code, so they aren't typical. The Fermi level sets its charge. Its own images are removed by that model too, with the static permittivity and a charge that is fitted to the far atoms' levels. Each binding energy is calculated as a difference from the same line in a gas, and put on an absolute scale by the measured F 1s at 694.23 eV in HF (as given in Huang, J. Chem. Theory Comput., 20, 7990, 2024). A shift uses no measured value. Against measurements, this study's HSE06 values (r²SCAN's at metals) were off on average by 0.32 eV (28.4%) in 55 shifts of atoms at interfaces or defects (with the right sign in 50 of the 51 of 0.3 eV or more), 0.33 eV (12.1%) in 16 shifts between layers (with the right sign in 16 of the 16 of 0.3 eV or more) and 0.42 eV (42% of a typical shift of 1 eV) in 38 lines counted from another element's or from a metal's Fermi level. Our marks are 25% with nine right signs in ten for each of the first two groups, and 0.5 eV for the third. By those, the first misses. Without GeO₂'s values, whose miss led us to change Ge's PAW file, the first group was 0.29 eV (26.6%) off, and the first misses. 49 more measured values have no calculated one. A measured peak's assignment to a bonding is itself often inferred, and some were measured on another shell, as Ga's and Ge's 3d. As a test of the frozen core, HSE06's shifts between gas molecules were set against all-electron ΔSCF in PySCF: F 1s was, on average over 9 shifts, 0.05 eV (3%) off, mostly too large. Each value is one atom's, in one small model, and atoms of one bonding differ by a few tenths of an eV in a glass. The core is frozen but for the hole."], "members": [{"member": "interstitial F, 2.3 Å into the electrode from the electrode's outer plane at interface 1: F302, added, with bonds to five Ti", "note": "With the defect, N82 lies 2.4 Å from its own site in the clean stack; the added F302 has taken the site of N82; 13 bonds beyond the defect's own atoms have formed or broken, so the changes include a rearrangement of the stack. ", "r²SCAN": 686.41, "LAK": 686.62, "PBEsol": 686.14}, {"member": "interstitial F, 2.5 Å into the amorphous HfO₂ from the electrode's outer plane at interface 1: F302, added, with bonds to two Hf", "note": "With the defect, O192 lies 1.7 Å from its own site in the clean stack; 6 bonds beyond the defect's own atoms have formed or broken, so the changes include a rearrangement of the stack.", "r²SCAN": 685.26, "LAK": 685.41, "PBEsol": 685.16}], "agreement": {"margin": 0.1, "all methods": {"on_each_member's_sign": {"agree": 2, "disagree": 0}, "on_each_pair's_order": {"agree": 1, "disagree": 0}}, "LAK against r²SCAN": {"on_each_member's_sign": {"agree": 2, "disagree": 0}, "on_each_pair's_order": {"agree": 1, "disagree": 0}, "mean_difference": 0.18, "mean_absolute_difference_as_percent_of_the_mean_size": 0.0, "mean_absolute_difference_in_changes_between_members_as_percent_of_their_mean_size": 5.2}, "PBEsol against r²SCAN": {"on_each_member's_sign": {"agree": 2, "disagree": 0}, "on_each_pair's_order": {"agree": 1, "disagree": 0}, "mean_difference": -0.185, "mean_absolute_difference_as_percent_of_the_mean_size": 0.0, "mean_absolute_difference_in_changes_between_members_as_percent_of_their_mean_size": 14.8}}}]}